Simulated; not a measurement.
{"formula": "KLiPu2Te4", "space_group": "Cmcm", "property": "Bader charges", "method": {"name": "r²SCAN+rVV10, with Bader's analysis of the density", "program": "our DFT code", "known_error": "In our tests on over 100 crystals, our DFT code's and VASP's mean charges of an element differed by 0.01 e in the median, and by about 0.3 e at most, in perchlorates, where our DFT code's match a calculation with all the electrons."}, "notes": ["Sites are numbered by element in the order of the structure's list, and are given only where an element's atoms differ by 0.05 e or more.", "A Bader charge is not an oxidation state: in a salt it's usually smaller, and in an alloy it also counts how the atoms share the space.", "Our own script averages the atoms' charges, and gives any maximum of the density on a bond between two like atoms of a non-metal or metalloid to those atoms.", "The values leave out spin–orbit coupling.", "The remaining notes are on the crystal's structure and ground state.", "A partly filled 5f shell has several states in r²SCAN, and a calculation can end in one that is up to 0.1 eV per atom above the lowest, with another gap and another ranking of the magnetic orders.", "With moments on an open 5f shell, the gap in r²SCAN+rVV10 was typically one to two thirds of HSE06's in our tests, both without spin–orbit coupling, which may narrow them.", "r²SCAN+rVV10 can choose the wrong magnetic order, or give one to a crystal that really has none."], "caution": "The crystal's structure or ground state is in some doubt; see the notes after the results.", "values": {"mean_charges_e": {"K": 0.82, "Li": 0.87, "Pu": 1.61, "Te": -1.23}, "charges_of_unlike_sites_e": {"Te1": -1.16, "Te2": -1.33, "Te3": -1.2}, "mean_basin_volumes_Å3": {"K": 22.8, "Li": 3.7, "Pu": 23.5, "Te": 48.6}}, "structure": {"cell": {"a": 4.534, "b": 15.108, "c": 15.634}, "sites": [["K", "4c", 0, 0.1154, 0.25], ["Li", "4c", 0, 0.8429, 0.25], ["Pu", "8f", 0, 0.3681, 0.0624], ["Te", "4a", 0, 0, 0], ["Te", "4c", 0, 0.441, 0.25], ["Te", "8f", 0, 0.2653, 0.6118]], "relaxed_in": "r²SCAN+rVV10", "starting_structure": "a calculated one from the Alexandria database"}, "ground_state": {"method": "r²SCAN+rVV10", "program": "our DFT code", "energy_above_hull_meV_per_atom": 16, "magnetic_order": "antiferromagnetic", "kind_of_order_is_decided_in_this_method": false}, "notes_on_the_results": {"notes": ["The remaining notes are on the crystal's structure and ground state.", "The ground state's moments on plutonium are the spins alone, without the orbital moments that spin–orbit coupling brings. The real moments on plutonium, and their order, may be quite different, or they may vanish.", "The magnetic order is undecided, since a further order might lie lower by a rougher run, and the search that included it couldn't be completed."]}, "run_times": {"this_property": ["Our DFT code, r²SCAN+rVV10 single point with Bader charges (16 atoms, 80 k-points, spin-polarised): 86 s on 16 vCPUs (AMD EPYC)."]}}